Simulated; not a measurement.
{"formula": "Sc3AuGa5", "space_group": "P-62m", "property": "surface energy and work function", "of": {"face": "(1 0 -1 0)", "termination": "Sc, with Ga at 0.52 Å beneath it as cut"}, "method": {"name": "r²SCAN on a slab", "program": "dft", "known_error": "In our r²SCAN tests, work functions were 0.2 eV too low on average and up to 0.7 (37 faces of 16 crystals), and five elements' mean surface energies within 21% of measurement; compounds' are untested."}, "notes": ["The surface stress is rough: in our test on one face of a metal, it went from 0.8 to 1.9 N/m with the mesh and the thickness.", "The cut breaks 29.0 Sc–Ga (2.87 to 2.98 Å), 14.5 Sc–Sc (3.46 Å) and 7.3 Ga–Ga (2.54 Å) bonds per nm², for the two new faces together.", "The slab is bare and stoichiometric. A learned potential (PET-OMat) chose its cut and starting positions, from which r²SCAN relaxed it. A reconstruction may have been missed, and no other thickness was tried.", "The values leave out spin–orbit coupling."], "structure": {"cell": {"a": 6.688, "c": 4.119}, "sites": [["Sc", "3f", 0.4234, 0, 0], ["Au", "1a", 0, 0, 0], ["Ga", "2d", "1/3", "2/3", 0.5], ["Ga", "3g", 0.7459, 0, 0.5]], "relaxed_in": "r²SCAN", "starting_structure": "a guess, made by putting other elements into another crystal's structure, and relaxing or resizing it with learned potentials", "slab": {"atoms": 27, "thickness_A": 17.4, "surface_cell": {"a": 4.12, "b": 6.69, "gamma": 90.0}}}, "values": {"surface_energy_J_per_m2": 1.3, "work_function_eV": 3.68, "tensile_surface_stress_averaged_over_directions_N_per_m": 2.0, "outer_atoms_move_out_from_slab_middle_A": {"Sc": -0.15}}, "ground_state": {"method": "r²SCAN", "program": "dft", "energy_above_hull_meV_per_atom": 7, "magnetic_order": "none"}, "notes_on_the_results": {"notes": ["Another cut of this face gives 1.29 J/m², as the mean of its two sides.", "Another cut of this face gives 1.28 J/m², as the mean of its two sides."]}, "run_times": {"this_property": ["The learned potential PET-OMat, first guess at the structure, which DFT may not use (9 atoms): 8 s on 4 vCPUs (AMD EPYC).", "The learned potential PET-OMat, screening and relaxations of candidate slabs, 3 runs (at most 112 atoms): from 20 s (1 face) to 6.4 min (11 faces) on 16 vCPUs (AMD EPYC), summing to 7.5 min.", "r²SCAN relaxation in a fixed cell, 5 runs (cell with vacuum): from 18 s (27 atoms, 36 k-points, 4 steps) to 1.9 min (54 atoms, 27 k-points, 5 steps) on 16 vCPUs, summing to 5.0 min.", "r²SCAN single point, 6 runs: from 43 s (27 atoms, 81 k-points, cell with vacuum) to 2.4 min (54 atoms, 70 k-points, cell with vacuum) on 16 vCPUs, summing to 7.7 min.", "r²SCAN single point, 3 runs (9 atoms): from 31 s (1,296 k-points) to 1.8 min (1,512 k-points) on 4 vCPUs (AMD EPYC), summing to 3.7 min.", "Together these used 5.6 vCPU-hours.", "These runs were for 5 cuts of its faces together."]}}